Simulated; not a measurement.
{"material": "amorphous Ga₀.₉Y₀.₁O₀.₉₁N₀.₃₉ on monolayer WSe₂", "family": "amorphous insulators on monolayer channels", "design": {"channel": "WSe2", "host": "Ga", "guest": "Y", "share": 0.1, "nitrogen": 0.3}, "what": "one periodic stack of amorphous Ga₀.₉Y₀.₁O₀.₉₁N₀.₃₉ and monolayer WSe₂, with two interfaces", "formula": "Ga58W12Y6H8N26O61Se24", "method": "A stack is periodic, with one perfect trigonal prismatic sheet of 12 formula units between the two faces of a film of the insulator. The film was melted and quenched alone by the learned potential PET-MAD, with every mass set to 25 u, and four hydrogens on each face, which extra anions balance (two H₂O in an oxide). Restraints kept it within 21 Å, the anions apart, and each hydrogen on an anion near its face. That potential, with D3's dispersion, laid the sheet on the film and set the stack's height. Then r²SCAN+rVV10 relaxed its atoms for up to about eight steps at Γ, and r²SCAN at one other k-point lined up the sheet and the film's middle by the potentials at their atoms. The insulator's edges are medians over 6 cells of the glass alone, which PET-MAD quenched and r²SCAN relaxed. They are from PBE0 with 1/ε∞ of exact exchange, in one snapshot of PET-MAD's zero-point and 300 K vibrations. The sheet is cut from the 2H crystal, as r²SCAN+rVV10 relaxes that. Its edges are the free sheet's in HSE06, each moved as spin–orbit coupling moves r²SCAN's. The code is our DFT code, but for the crystal, the spin–orbit shifts and the glass's ε∞, which are VASP's.", "check_against_measurements": {"summary": "This method failed its check, against 20 barriers for holes by photoemission on MoS₂ and WS₂ of one or more layers. A change of insulator was 1.31 eV off (root mean square), where 0.5 was allowed and predicting no change gives 1.28. The values were 1.0 eV off, and the worst, one each of TiO₂ and ZnO, 2.5 eV. Three changes of channel on silica were 0.95 eV off, against 0.57. Six conduction edges by internal photoemission were from 0.4 eV too low to 1.4 eV too high. These figures are from before hydrogen was tethered to the anions in the melt. The channel's gap, which the barrier for electrons subtracts, is unchecked, as are the density, the permittivity and the bonds.", "properties": {}}, "caveats": ["The barriers rest on the dipoles of the film's faces, which the potential and the assumed amount of hydrogen set, and the standard errors leave that out. The potential feels no long-range field, and nothing keeps a film unpolarised. So a stack's barriers are for the film's middle, between faces whose own can differ by 2 eV. An insulator that is grown on a sheet may meet it quite differently, and its screening of the sheet's gap isn't included.", "A stack has a gap if r²SCAN gives it over 0.3 eV at its one k-point. The others are averaged in, and the mean is unsound if they are the majority.", "By our own rule, a cell is partly crystallised if its cations' strongest Bragg peak is over half a perfect crystal's. Glassy ones have 0.15 to 0.4 of it, and some lie between.", "The hybrid's gaps of these glasses can miss those of real films by about 2 eV either way. Silica's is 9.9 eV against a measured 8.9 (Afanas'ev and Stesmans, 2000).", "The quick quench leaves defects in some films, such as molecules of water, or silicon with under four anions."], "this_stack": {"electron_barrier_ev": -0.191, "hole_barrier_ev": 1.956, "r2scan_gap_at_one_k_point_ev": 1.592}, "mean_of_all_stacks": {"electron_barrier_ev": -0.266, "hole_barrier_ev": 2.03, "percent_with_a_gap": 93.75}, "partly_crystallised": false, "strongest_bragg_peak_of_the_cations": 0.294, "closest_pair_across_without_hydrogen": {"atoms": "Se–Ga", "angstrom": 2.79}, "hydrogens_on_no_anion": 0, "oxygens_with_two_or_more_hydrogens": 0, "quench_ps": 15.6, "structure_from_learned_potential": {"lattice_angstrom": [[11.424, 0.0, 0.0], [-5.712, 9.894, 0.0], [0.0, 0.0, 25.825]], "sites_fractional": [["W", 0.1289, 0.6193, 0.0663], ["Se", 0.7969, 0.2876, 0.0032], ["Se", 0.7946, 0.2858, 0.1319], ["W", 0.2958, 0.9543, 0.0656], ["Se", 0.9614, 0.6196, 0.0026], ["Se", 0.9646, 0.6208, 0.1313], ["W", 0.1286, 0.1211, 0.0681], ["Se", 0.7921, 0.7831, 0.0045], ["Se", 0.797, 0.7872, 0.1331], ["W", 0.2961, 0.4539, 0.0684], ["Se", 0.9618, 0.1204, 0.0038], ["Se", 0.9622, 0.1204, 0.1327], ["W", 0.4624, 0.7847, 0.0667], ["Se", 0.1293, 0.4517, 0.0033], ["Se", 0.1292, 0.4553, 0.1321], ["W", 0.4629, 0.287, 0.0681], ["Se", 0.1252, 0.9551, 0.0024], ["Se", 0.1296, 0.9532, 0.1312], ["W", 0.6289, 0.6189, 0.0693], ["Se", 0.2957, 0.2872, 0.0044], ["Se", 0.2962, 0.2873, 0.1329], ["W", 0.7966, 0.9524, 0.0679], ["Se", 0.4644, 0.618, 0.0039], ["Se", 0.4621, 0.6209, 0.133], ["W", 0.6294, 0.1201, 0.0669], ["Se", 0.2965, 0.7863, 0.0019], ["Se", 0.2955, 0.7863, 0.1293], ["W", 0.7959, 0.4535, 0.0679], ["Se", 0.4643, 0.1221, 0.0023], ["Se", 0.4616, 0.1183, 0.1309], ["W", 0.9611, 0.7862, 0.0674], ["Se", 0.6293, 0.4538, 0.0039], ["Se", 0.6297, 0.4523, 0.1332], ["W", 0.9625, 0.2871, 0.0682], ["Se", 0.6298, 0.9521, 0.0031], ["Se", 0.6281, 0.9514, 0.1305], ["N", 0.8355, 0.5494, 0.5705], ["Ga", 0.4423, 0.8805, 0.6078], ["Ga", 0.3117, 0.799, 0.7892], ["O", 0.048, 0.3252, 0.3739], ["Y", 0.4418, 0.086, 0.2935], ["Ga", 0.3912, 0.3865, 0.2875], ["O", 0.3022, 0.0634, 0.5657], ["O", 0.2394, 0.6844, 0.7364], ["N", 0.0285, 0.2342, 0.4804], ["N", 0.7951, 0.9465, 0.7945], ["O", 0.5767, 0.8241, 0.7179], ["O", 0.1651, 0.9395, 0.8689], ["Ga", 0.5992, 0.8111, 0.7891], ["Ga", 0.5169, 0.4963, 0.4375], ["Ga", 0.0934, 0.4321, 0.7606], ["Ga", 0.9185, 0.1848, 0.5454], ["O", 0.5283, 0.1382, 0.3745], ["N", 0.0179, 0.8179, 0.7669], ["Ga", 0.6006, 0.071, 0.8325], ["Ga", 0.4645, 0.6041, 0.5429], ["O", 0.7046, 0.1475, 0.7709], ["O", 0.4193, 0.5714, 0.6091], ["Ga", 0.2254, 0.9549, 0.5061], ["O", 0.6583, 0.4968, 0.6752], ["O", 0.5896, 0.2988, 0.5915], ["Ga", 0.0512, 0.2915, 0.2999], ["O", 0.8517, 0.5645, 0.2492], ["Ga", 0.9353, 0.3022, 0.6559], ["Ga", 0.2476, 0.8675, 0.3866], ["N", 0.0029, 0.6593, 0.6575], ["Y", 0.5919, 0.6648, 0.6662], ["O", 0.9161, 0.8924, 0.6869], ["O", 0.5583, 0.5318, 0.5082], ["Y", 0.7104, 0.3441, 0.7698], ["N", 0.9371, 0.3282, 0.26], ["O", 0.1061, 0.0251, 0.4915], ["O", 0.3102, 0.6043, 0.9089], ["Ga", 0.9682, 0.9311, 0.5388], ["O", 0.0259, 0.3155, 0.5937], ["O", 0.5534, 0.3788, 0.4018], ["Ga", 0.6964, 0.4596, 0.2884], ["Ga", 0.1738, 0.9705, 0.7981], ["O", 0.1092, 0.1465, 0.6418], ["O", 0.1541, 0.7165, 0.8351], ["O", 0.0115, 0.241, 0.7784], ["Ga", 0.2835, 0.7667, 0.2746], ["Ga", 0.3907, 0.0344, 0.7078], ["Ga", 0.428, 0.2505, 0.5539], ["O", 0.0679, 0.7398, 0.4009], ["Ga", 0.7394, 0.622, 0.5366], ["O", 0.79, 0.3403, 0.6652], ["Ga", 0.867, 0.8508, 0.7581], ["O", 0.5687, 0.7819, 0.5132], ["Ga", 0.2655, 0.582, 0.447], ["N", 0.5076, 0.0181, 0.6582], ["Ga", 0.8392, 0.0087, 0.8663], ["Ga", 0.9784, 0.6417, 0.7965], ["N", 0.8782, 0.9672, 0.4057], ["N", 0.3476, 0.3416, 0.8729], ["N", 0.3674, 0.8756, 0.3331], ["O", 0.0062, 0.1045, 0.303], ["O", 0.3287, 0.2015, 0.2913], ["O", 0.3652, 0.2571, 0.6428], ["O", 0.7603, 0.1826, 0.5487], ["Ga", 0.9675, 0.5003, 0.2576], ["O", 0.8232, 0.807, 0.313], ["N", 0.8361, 0.1092, 0.6819], ["Ga", 0.0472, 0.9772, 0.8995], ["O", 0.0777, 0.5148, 0.4531], ["Y", 0.7267, 0.3358, 0.5207], ["Ga", 0.4891, 0.8684, 0.4781], ["N", 0.2378, 0.4426, 0.804], ["O", 0.286, 0.5736, 0.5215], ["Ga", 0.3663, 0.5213, 0.8641], ["O", 0.7133, 0.6922, 0.7442], ["O", 0.8264, 0.5375, 0.4647], ["O", 0.2687, 0.7255, 0.6177], ["O", 0.3039, 0.3221, 0.5507], ["O", 0.3272, 0.9664, 0.7729], ["O", 0.1584, 0.9392, 0.3336], ["Ga", 0.9291, 0.0323, 0.6448], ["N", 0.8275, 0.788, 0.5027], ["N", 0.6058, 0.0406, 0.2493], ["O", 0.0999, 0.6556, 0.2859], ["Ga", 0.6855, 0.1331, 0.3938], ["N", 0.7252, 0.0763, 0.8799], ["O", 0.606, 0.966, 0.4252], ["O", 0.8095, 0.5267, 0.3485], ["Ga", 0.7413, 0.4274, 0.4067], ["O", 0.0434, 0.8875, 0.5944], ["N", 0.2446, 0.4013, 0.3064], ["O", 0.7688, 0.1088, 0.3353], ["Ga", 0.459, 0.1828, 0.4303], ["Ga", 0.0358, 0.089, 0.4378], ["O", 0.0395, 0.1263, 0.8719], ["O", 0.9554, 0.4764, 0.775], ["Ga", 0.6098, 0.2097, 0.6441], ["N", 0.1008, 0.4363, 0.6864], ["Ga", 0.7565, 0.2012, 0.2745], ["O", 0.4038, 0.4778, 0.6982], ["Ga", 0.9655, 0.3319, 0.4339], ["Ga", 0.4213, 0.2636, 0.8256], ["O", 0.4869, 0.8809, 0.8149], ["N", 0.1183, 0.7512, 0.5196], ["Ga", 0.2427, 0.7011, 0.5456], ["O", 0.8664, 0.8811, 0.9], ["Ga", 0.2268, 0.358, 0.3773], ["Ga", 0.4843, 0.8372, 0.3712], ["O", 0.3102, 0.9953, 0.4414], ["N", 0.5229, 0.6332, 0.8185], ["O", 0.6451, 0.2806, 0.2803], ["Ga", 0.0398, 0.8244, 0.6899], ["Ga", 0.7775, 0.8067, 0.4381], ["Y", 0.242, 0.3737, 0.632], ["O", 0.6367, 0.6601, 0.4038], ["N", 0.7851, 0.293, 0.4306], ["O", 0.5302, 0.219, 0.71], ["O", 0.5983, 0.8658, 0.6168], ["O", 0.2199, 0.9695, 0.6785], ["N", 0.8788, 0.0116, 0.5728], ["O", 0.3442, 0.6697, 0.2405], ["O", 0.1876, 0.1783, 0.3926], ["N", 0.5146, 0.2488, 0.4939], ["Ga", 0.6473, 0.9777, 0.678], ["Ga", 0.0062, 0.7093, 0.5828], ["Ga", 0.8066, 0.5111, 0.642], ["Ga", 0.8449, 0.1124, 0.7575], ["O", 0.2421, 0.155, 0.7929], ["O", 0.302, 0.9183, 0.2372], ["O", 0.4012, 0.8802, 0.5377], ["N", 0.3572, 0.7584, 0.4283], ["O", 0.6945, 0.7026, 0.5924], ["O", 0.7932, 0.5483, 0.8161], ["Ga", 0.2156, 0.335, 0.4959], ["O", 0.5473, 0.2033, 0.8316], ["Ga", 0.2157, 0.0756, 0.6247], ["Ga", 0.3985, 0.4888, 0.768], ["N", 0.5684, 0.5162, 0.2909], ["Ga", 0.0134, 0.6403, 0.4604], ["O", 0.6106, 0.825, 0.3313], ["Ga", 0.4854, 0.3584, 0.6963], ["Ga", 0.7084, 0.8576, 0.5617], ["Y", 0.97, 0.7332, 0.3222], ["Ga", 0.1602, 0.0976, 0.3257], ["N", 0.5123, 0.398, 0.7737], ["Ga", 0.1572, 0.252, 0.8238], ["Ga", 0.1464, 0.6194, 0.6746], ["Ga", 0.6412, 0.6808, 0.3268], ["Ga", 0.8303, 0.9741, 0.3369], ["Ga", 0.6511, 0.5754, 0.7997], ["N", 0.3235, 0.4488, 0.4378], ["H", 0.2642, 0.9057, 0.2031], ["H", 0.3166, 0.5875, 0.2602], ["H", 0.5885, 0.0332, 0.2106], ["H", 0.6061, 0.9552, 0.2604], ["H", 0.2394, 0.6126, 0.8919], ["H", 0.7222, 0.1074, 0.9163], ["H", 0.1582, 0.7878, 0.8585], ["H", 0.3347, 0.3082, 0.9101]]}, "structure_after_r2scan": {"lattice_angstrom": [[11.424, 0.0, 0.0], [-5.712, 9.894, 0.0], [0.0, 0.0, 25.825]], "sites_fractional": [["W", 0.0925, 0.5824, 0.0648], ["Se", 0.7594, 0.2496, 0.0021], ["Se", 0.7583, 0.2489, 0.131], ["W", 0.2596, 0.9161, 0.065], ["Se", 0.9241, 0.5816, 0.0007], ["Se", 0.9272, 0.5829, 0.1299], ["W", 0.0906, 0.0832, 0.0668], ["Se", 0.7548, 0.746, 0.0019], ["Se", 0.7599, 0.7487, 0.132], ["W", 0.2591, 0.4161, 0.0665], ["Se", 0.9233, 0.0825, 0.0024], ["Se", 0.9242, 0.0822, 0.1318], ["W", 0.4241, 0.7468, 0.0658], ["Se", 0.0925, 0.4143, 0.0011], ["Se", 0.093, 0.4178, 0.131], ["W", 0.426, 0.2489, 0.0663], ["Se", 0.0902, 0.9179, 0.0011], ["Se", 0.0921, 0.9149, 0.13], ["W", 0.5922, 0.5812, 0.0678], ["Se", 0.2581, 0.2487, 0.0025], ["Se", 0.2589, 0.249, 0.1314], ["W", 0.7582, 0.914, 0.0666], ["Se", 0.4278, 0.5807, 0.0024], ["Se", 0.4246, 0.582, 0.1318], ["W", 0.5919, 0.0812, 0.0659], ["Se", 0.2596, 0.7492, 0.0004], ["Se", 0.2577, 0.7485, 0.1297], ["W", 0.7586, 0.4158, 0.0664], ["Se", 0.4271, 0.0836, 0.0007], ["Se", 0.4252, 0.0817, 0.1302], ["W", 0.9234, 0.7481, 0.0656], ["Se", 0.592, 0.4163, 0.0019], ["Se", 0.5923, 0.414, 0.132], ["W", 0.926, 0.2497, 0.0669], ["Se", 0.5916, 0.9135, 0.0013], ["Se", 0.59, 0.9123, 0.1303], ["N", 0.8451, 0.5582, 0.5706], ["Ga", 0.4521, 0.8865, 0.6085], ["Ga", 0.3205, 0.8079, 0.7894], ["O", 0.0566, 0.3359, 0.3746], ["Y", 0.4405, 0.0913, 0.295], ["Ga", 0.4019, 0.4004, 0.2889], ["O", 0.3102, 0.0717, 0.5664], ["O", 0.2561, 0.703, 0.7339], ["N", 0.038, 0.2439, 0.4805], ["N", 0.8022, 0.9519, 0.795], ["O", 0.5871, 0.8318, 0.718], ["O", 0.1698, 0.9422, 0.8693], ["Ga", 0.6067, 0.8174, 0.7894], ["Ga", 0.5256, 0.505, 0.4377], ["Ga", 0.0985, 0.4344, 0.7618], ["Ga", 0.9291, 0.1942, 0.5456], ["O", 0.5346, 0.146, 0.3752], ["N", 0.0254, 0.8245, 0.7669], ["Ga", 0.6078, 0.0791, 0.8327], ["Ga", 0.4742, 0.6133, 0.5432], ["O", 0.7127, 0.156, 0.7712], ["O", 0.4277, 0.5802, 0.6092], ["Ga", 0.2354, 0.9644, 0.5069], ["O", 0.6678, 0.5036, 0.6758], ["O", 0.599, 0.3048, 0.5917], ["Ga", 0.0575, 0.3044, 0.3001], ["O", 0.8593, 0.5755, 0.2493], ["Ga", 0.9445, 0.3095, 0.6569], ["Ga", 0.2709, 0.8584, 0.3947], ["N", 0.0121, 0.6672, 0.6574], ["Y", 0.6005, 0.6724, 0.6663], ["O", 0.9235, 0.8985, 0.6869], ["O", 0.5677, 0.542, 0.5082], ["Y", 0.7179, 0.3513, 0.7691], ["N", 0.9414, 0.3387, 0.2607], ["O", 0.1172, 0.0352, 0.4911], ["O", 0.3095, 0.6071, 0.9083], ["Ga", 0.9807, 0.9432, 0.539], ["O", 0.0353, 0.3246, 0.5945], ["O", 0.5631, 0.3886, 0.402], ["Ga", 0.7059, 0.4704, 0.2892], ["Ga", 0.1806, 0.9774, 0.7986], ["O", 0.1191, 0.1555, 0.6438], ["O", 0.1623, 0.7227, 0.8344], ["O", 0.0164, 0.2464, 0.781], ["Ga", 0.2961, 0.7758, 0.2748], ["Ga", 0.3994, 0.0399, 0.7085], ["Ga", 0.4357, 0.2594, 0.5556], ["O", 0.0843, 0.7543, 0.4012], ["Ga", 0.7498, 0.6313, 0.5362], ["O", 0.7984, 0.3468, 0.6656], ["Ga", 0.8734, 0.8563, 0.7579], ["O", 0.5769, 0.7906, 0.5135], ["Ga", 0.2732, 0.5891, 0.4473], ["N", 0.5167, 0.0249, 0.6588], ["Ga", 0.8451, 0.0125, 0.867], ["Ga", 0.9854, 0.6486, 0.7964], ["N", 0.8877, 0.9778, 0.406], ["N", 0.3527, 0.3479, 0.873], ["N", 0.3764, 0.8822, 0.3347], ["O", 0.0114, 0.1177, 0.3023], ["O", 0.3377, 0.216, 0.2894], ["O", 0.3758, 0.2668, 0.6416], ["O", 0.771, 0.193, 0.5473], ["Ga", 0.9741, 0.5111, 0.2579], ["O", 0.8371, 0.8186, 0.314], ["N", 0.846, 0.1174, 0.683], ["Ga", 0.0475, 0.9728, 0.8999], ["O", 0.0864, 0.5257, 0.453], ["Y", 0.7344, 0.3451, 0.5204], ["Ga", 0.5002, 0.8785, 0.4789], ["N", 0.2444, 0.4481, 0.8043], ["O", 0.2959, 0.5841, 0.5213], ["Ga", 0.3722, 0.5284, 0.8642], ["O", 0.7197, 0.698, 0.7443], ["O", 0.8355, 0.5523, 0.4647], ["O", 0.2778, 0.732, 0.6175], ["O", 0.3105, 0.3304, 0.551], ["O", 0.3355, 0.9755, 0.774], ["O", 0.1678, 0.9528, 0.3207], ["Ga", 0.9386, 0.0408, 0.6456], ["N", 0.8347, 0.8011, 0.5041], ["N", 0.6101, 0.0502, 0.2488], ["O", 0.1111, 0.6687, 0.2828], ["Ga", 0.6937, 0.1453, 0.394], ["N", 0.7303, 0.0794, 0.8801], ["O", 0.6154, 0.9773, 0.426], ["O", 0.8207, 0.5403, 0.349], ["Ga", 0.7509, 0.4401, 0.4066], ["O", 0.0527, 0.8967, 0.5948], ["N", 0.2527, 0.4131, 0.3065], ["O", 0.7754, 0.1194, 0.3359], ["Ga", 0.4668, 0.1912, 0.4311], ["Ga", 0.0468, 0.0991, 0.4373], ["O", 0.045, 0.1261, 0.8729], ["O", 0.9635, 0.4843, 0.7745], ["Ga", 0.6182, 0.2165, 0.6448], ["N", 0.1094, 0.4435, 0.6877], ["Ga", 0.7599, 0.2104, 0.2751], ["O", 0.4122, 0.485, 0.6982], ["Ga", 0.9732, 0.3414, 0.4344], ["Ga", 0.4285, 0.2705, 0.8257], ["O", 0.4959, 0.8892, 0.8145], ["N", 0.1276, 0.7609, 0.5198], ["Ga", 0.2525, 0.7119, 0.5455], ["O", 0.867, 0.8811, 0.9012], ["Ga", 0.234, 0.3651, 0.377], ["Ga", 0.5017, 0.8517, 0.3703], ["O", 0.3233, 0.0011, 0.4434], ["N", 0.5293, 0.6391, 0.8188], ["O", 0.649, 0.2894, 0.2814], ["Ga", 0.0486, 0.8323, 0.6902], ["Ga", 0.7866, 0.8169, 0.4382], ["Y", 0.2507, 0.3829, 0.6323], ["O", 0.6447, 0.6708, 0.4045], ["N", 0.7934, 0.3051, 0.4309], ["O", 0.5369, 0.2258, 0.71], ["O", 0.61, 0.8752, 0.6166], ["O", 0.2289, 0.9772, 0.6793], ["N", 0.8897, 0.0217, 0.5735], ["O", 0.3651, 0.6801, 0.2455], ["O", 0.1953, 0.1848, 0.3906], ["N", 0.5199, 0.2612, 0.4944], ["Ga", 0.6577, 0.9854, 0.6781], ["Ga", 0.0154, 0.7186, 0.5832], ["Ga", 0.8157, 0.5183, 0.6421], ["Ga", 0.8516, 0.1182, 0.7587], ["O", 0.248, 0.1615, 0.7936], ["O", 0.3192, 0.9235, 0.2327], ["O", 0.4119, 0.8902, 0.5383], ["N", 0.3683, 0.7671, 0.4284], ["O", 0.7023, 0.709, 0.5925], ["O", 0.8006, 0.5551, 0.8157], ["Ga", 0.2247, 0.3449, 0.4959], ["O", 0.5556, 0.2118, 0.8316], ["Ga", 0.2248, 0.0841, 0.6257], ["Ga", 0.4051, 0.4947, 0.7681], ["N", 0.5789, 0.5292, 0.2911], ["Ga", 0.0221, 0.6515, 0.4605], ["O", 0.6281, 0.8391, 0.3319], ["Ga", 0.4942, 0.3665, 0.6964], ["Ga", 0.7208, 0.8653, 0.561], ["Y", 0.987, 0.7497, 0.322], ["Ga", 0.1659, 0.1085, 0.3215], ["N", 0.5184, 0.405, 0.7737], ["Ga", 0.1642, 0.2575, 0.8261], ["Ga", 0.1556, 0.6271, 0.6752], ["Ga", 0.6561, 0.6927, 0.327], ["Ga", 0.8393, 0.9855, 0.337], ["Ga", 0.6577, 0.5815, 0.7998], ["N", 0.3319, 0.4573, 0.4375], ["H", 0.2318, 0.9131, 0.2251], ["H", 0.3296, 0.595, 0.2643], ["H", 0.5888, 0.0475, 0.2105], ["H", 0.6112, 0.9634, 0.2567], ["H", 0.2411, 0.6176, 0.8902], ["H", 0.7392, 0.1255, 0.9145], ["H", 0.1665, 0.7929, 0.8585], ["H", 0.3419, 0.3151, 0.9103]]}, "definitions": "The barrier for holes is the channel's valence edge less the insulator's, and that for electrons is the insulator's conduction edge less the channel's. By our own rule, the glass's valence edge passes over one filled level for every 20 anions, which in oxides usually puts it 0.2 to 0.7 eV under the highest, and with nitrogen can put it further. Its conduction edge passes over up to as many empty levels that are spread over fewer than ten atoms.", "run_times": ["r²SCAN and HSE06 on the channel in our DFT code, 2 runs (3 to 12 atoms): 24 to 45 s each on 16 vCPUs (AMD EPYC, Intel Xeon).", "melt, quench and vibrations of the glass with PET-MAD, 6 runs (122 atoms): 3,070 to 3,179 s each on 4 vCPUs (AMD EPYC).", "r²SCAN relaxation of the glass in our DFT code, 6 runs (122 atoms): 393 to 597 s each on 16 vCPUs (AMD EPYC).", "levels of the glass in our DFT code, once with HSE06 and twice with dielectric-dependent PBE0, 6 runs (122 atoms): 424 to 635 s each on 16 vCPUs (AMD EPYC).", "melt and quench of the film with PET-MAD, 16 runs (159 atoms): 1,515 to 3,329 s each on 4 vCPUs (AMD EPYC, Intel Xeon).", "relaxation of the sheet on the film with PET-MAD and D3, 16 runs (195 atoms): 482 to 819 s each on 4 vCPUs (AMD EPYC, Intel Xeon).", "r²SCAN+rVV10 relaxation of the stack in our DFT code, 16 runs (195 atoms): 88 to 171 s each on 16 vCPUs (AMD EPYC, Intel Xeon)."]}